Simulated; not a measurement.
{"formula": "Ca2Pd6Si", "space_group": "R-3m", "property": "band gap", "method": {"name": "HSE06, without phonons or spin–orbit coupling", "program": "dft", "known_error": "In our tests HSE06 closed several narrow gaps, of up to 0.3 eV, and an optical one of 0.75 eV. A zero can also be false where the real crystal has a lower symmetry."}, "structure": {"cell": {"a": 5.825, "c": 16.047}, "sites": [["Ca", "6c", 0, 0, 0.264], ["Pd", "18h", 0.1618, 0.8382, 0.5693], ["Si", "3a", 0, 0, 0]], "relaxed_in": "r²SCAN", "starting_structure": "a calculated one from the Alexandria database"}, "values": {"band_gap_eV": 0.0}, "ground_state": {"method": "r²SCAN", "program": "dft", "energy_above_hull_meV_per_atom": 0, "band_gap_eV": 0.0, "magnetic_order": "none"}, "run_times": {"this_property": ["HSE06 single point with band energies (9 atoms, 100 k-points, bands at 7 k-points): 33 s on 16 vCPUs (AMD EPYC)."]}}